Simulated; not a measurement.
{"formula": "Sr2YGaCr2O7", "space_group": "Ima2", "property": "band gap and magnetic moments under pressure", "method": {"name": "r²SCAN+U (U = 1 eV on Cr), from cells of slightly less and more volume with the shape and atoms relaxed, at 0 K", "program": "dft", "known_error": "In our tests of r²SCAN on nine mostly stiff crystals without moments, the gap's dE/d ln V was on average 1.0 eV from the measured one and its dE/dP 7 meV per GPa, though a soft crystal's error per GPa can be many times that, and those tests say nothing of a magnet's slopes."}, "notes": ["The remaining notes are on the crystal's structure and ground state.", "In our tests on oxides, the gap in r²SCAN with a U missed measured ones by 0.5 eV on average, and was about as often too wide as too narrow.", "r²SCAN+U can choose the wrong magnetic order, or give one to a crystal that really has none."], "structure": {"cell": {"a": 22.565, "b": 5.592, "c": 5.477}, "sites": [["Sr", "8c", 0.1524, 0.0198, 0], ["Y", "4a", 0, 0, 0.0059], ["Ga", "4b", 0.25, 0.5703, 0.9692], ["Cr", "8c", 0.0686, 0.5009, 0.0086], ["O", "4b", 0.25, 0.6297, 0.6281], ["O", "8c", 0.0646, 0.2265, 0.2348], ["O", "8c", 0.0675, 0.7252, 0.2843], ["O", "8c", 0.1757, 0.0473, 0.5298]], "relaxed_in": "r²SCAN+U (U = 1 eV on Cr)", "starting_structure": "a calculated one from the Materials Project"}, "values": {"gap_slope_with_pressure_meV_per_GPa": -21.9, "gap_slope_with_log_volume_eV": 2.37, "least_direct_gap_slope_with_log_volume_eV": 2.21, "log_moment_slope_with_log_volume": 0.47, "hydrostatic_bulk_modulus_GPa": 108}, "ground_state": {"method": "r²SCAN+U", "program": "dft", "energy_above_hull_meV_per_atom": 58, "band_gap_eV": 1.99, "magnetic_order": "antiferromagnetic"}, "notes_on_the_results": {"notes": ["With 2% less and more volume (steps of 0.02 in ln V), and the shape and atoms relaxed, in the same magnetic order, the pressure changes by +2.25 and −2.08 GPa, which is a bulk modulus of 108 GPa. Each 1% of volume changes a by 0.48%, b by 0.27% and c by 0.24%.", "The r²SCAN+U gap changes by −45 meV when squeezed and by +49 meV when stretched, so dE/d ln V is 2.37 eV and dE/dP is −21.9 meV per GPa.", "The least direct gap changes by −42 meV when squeezed and by +47 meV when stretched, so its dE/d ln V is 2.21 eV and its dE/dP is −20.5 meV per GPa.", "The integral of the spin density's size, which is 0.56 μB per atom, changes by −0.97% when squeezed and by +0.90% when stretched, so d ln m/d ln V is 0.47."]}, "run_times": {"this_property": ["r²SCAN+U relaxation in a fixed cell, 6 runs (26 atoms, 147 k-points, spin-polarised): from 1.8 min to 4.4 min (both of those: 5 steps) on 16 vCPUs, summing to 20 min.", "r²SCAN+U single point with band energies, 3 runs (26 atoms, 147 k-points, bands at 42 k-points, spin-polarised): 56 s to 2.2 min each on 16 vCPUs, summing to 4.9 min.", "Together these used 6.6 vCPU-hours."]}}